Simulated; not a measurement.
{"formula": "TaFeSi", "space_group": "Pnma", "property": "phonon-limited electrical resistivity", "method": {"name": "An attempt at harmonic phonons and their coupling to the electrons by linear response in r²SCAN, without spin–orbit coupling, and then at the Boltzmann equation, whose result our own script scales to the converged plasma energy", "program": "dft", "known_error": "In our tests it gave 0.35 to 1.6 times the measured resistivities of 37 compounds, and typically 0.85 times."}, "notes": ["The DFT code relaxed the crystal again in r²SCAN, where its volume is 3.5% smaller, its cell's proportions change by 14% and its atoms move by up to 0.22 Å. Linear response gave its harmonic phonons and their coupling to the electrons, on a mesh that stands for a supercell 11 Å wide. The electrons' smearing of 0.4 eV, with which the phonons were calculated, can hide a weak charge-density wave. For the sums over the Fermi surface, the phonons and their coupling were interpolated onto a much denser mesh.", "Spin fluctuations are left out, and if they are strong here they would add to the resistivity. Spin–orbit coupling is left out, which may matter with Ta.", "The remaining notes are on the crystal's structure and ground state.", "r²SCAN can give a metal moments that are too large, or that the real one lacks, and can choose the wrong order."], "caution": "Some of these results are doubtful; see the notes after them.", "values": {"resistivity_300K_microohm_cm": null}, "structure": {"cell": {"a": 6.292, "b": 3.513, "c": 7.402}, "sites": [["Ta", "4c", 0.0329, 0.25, 0.1681], ["Fe", "4c", 0.1374, 0.25, 0.5639], ["Si", "4c", 0.2672, 0.25, 0.8697]], "relaxed_in": "r²SCAN", "starting_structure": "a calculated one from the Materials Project"}, "ground_state": {"method": "r²SCAN", "program": "dft", "energy_above_hull_meV_per_atom": 0, "magnetic_order": "antiferromagnetic"}, "notes_on_the_results": {"notes": ["No value is given. The ground state has moments, which a run in PBEsol didn't keep, and this calculation is of the crystal without them.", "The run's numbers follow all the same. They may be far off.", "By the Boltzmann equation, phonons give a perfect crystal 84.5 μΩ cm at 300 K, as the inverse of its mean conductivity. It is 146 along a, 103 along b and 52.9 along c.", "Carriers, in r²SCAN: a plasma energy of 2.82 eV, 0.73 states per eV per atom at the Fermi level, and a root mean square speed of 0.23 × 10⁶ m/s. The plasma energy is a root mean square over directions. It is 2.04 along a, 2.61 along b and 3.59 along c. The density of states is averaged over much less than 0.1 eV, and a mean over that range differs from it.", "Scattering: λ = 0.55, and λ_tr = 0.60 with each collision counted by how much it turns the current. Half of λ_tr comes from phonons under 14.8 meV. The lifetime, by Drude's formula, is 7.29 fs.", "In μΩ cm, the resistivity is 1207 λ_tr over the square of the plasma energy in eV, times 0.94 for how fully 300 K excites the phonons, and times 0.99 for the rest: the current favours the states that scatter least, and the bands change within kT of the Fermi level. With only the temperature and the phonons' excitation changed, as in Ziman's formula, it rises by 0.374% per K at 300 K, and falls to 12.9 μΩ cm at 77 K, where that formula errs high. Half of the resistivity at 77 K comes from phonons under 12.1 meV.", "The mean free path, weighted by the current, is 1.91 nm. That is so short that a real crystal's resistivity would begin to saturate, below this value. A square wire 8 nm wide along c, the best of three directions at right angles, would have 61.5 μΩ cm, if its walls scatter every electron diffusely. Wires in other directions may differ: in our two tests on cubic metals, they gave up to 7% more in NiAl, and about twice as much in ReO₃.", "By Drude's formula, the resistivity is scaled from the plasma energy on the Fermi surface's mesh to the converged one. The mean free path isn't scaled, and its change with the mesh isn't given. With an eighth of the points on the mesh for the Fermi surface, the resistivity comes out within 1%, and the wire's differs by under 1%. The full mesh's density of states is within 3% of the converged one. The phonons' own mesh wasn't refined. At q = (0, 0, 0.5), q = (0, 0.5, 0), q = (0, 0.5, 0.5), q = (0.5, 0, 0.5), q = (0.5, 0.5, 0) and q = (0.5, 0.5, 0.5) in the reciprocal axes of the cell that is given, where a distortion would double the primitive cell, the phonons are merely interpolated, so an instability there could be missed.", "The remaining notes are on the crystal's structure and ground state.", "Learned potentials relaxed some other structures of this formula and put them higher, and DFT didn't calculate them, so one may still be lower."]}, "run_times": {"this_property": ["r²SCAN single point, 2 runs (12 atoms): 8 s (60 k-points) and 13 s (540 k-points) on 4 vCPUs.", "r²SCAN relaxation, 2 runs (12 atoms, 240 k-points): 8 s (3 steps) and 66 s (9 steps) on 4 vCPUs.", "r²SCAN DFPT electron–phonon coupling with its ground state, Boltzmann resistivity and Eliashberg equations (12 atoms, 324 k-points, 12-point q-mesh, 6,144-point fine k- and q-mesh): 52 min on 60 vCPUs (Intel Xeon).", "Together these used 53 vCPU-hours."]}}